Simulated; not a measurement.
{"formula": "LiInSe2", "space_group": "Pna2_1", "property": "spin–orbit splittings at the band edges", "method": {"name": "r²SCAN with spin–orbit coupling", "program": "dft", "known_error": "In our tests on 11 semiconductors with no atom heavier than tellurium, r²SCAN's split-off energies were typically 5% under the measured ones (in Carrier and Wei, arXiv:cond-mat/0403409), while its gaps are usually too narrow, and its spin splittings have had only one test against measurement (Sakano et al., arXiv:1205.3005)."}, "notes": ["The bands, and so the gap, were made self-consistent with spin–orbit coupling, with no atom moved.", "The remaining notes are on the crystal's structure and ground state.", "The gap in r²SCAN+rVV10 is typically 20 to 30% too narrow, by our tests."], "structure": {"cell": {"a": 7.22, "b": 8.419, "c": 6.824}, "sites": [["Li", "4a", 0.0872, 0.1233, 0], ["In", "4a", 0.0802, 0.6257, 0.0019], ["Se", "4a", 0.0811, 0.6307, 0.3823], ["Se", "4a", 0.0824, 0.121, 0.3722]], "relaxed_in": "r²SCAN+rVV10", "starting_structure": "a calculated one from the Materials Project"}, "values": {"r²SCAN_gap_without_the_coupling_eV": 2.21, "r²SCAN_gap_with_the_coupling_eV": 2.1, "valence_top_at": "Γ", "conduction_bottom_at": "Γ", "valence_split_off_energy_eV": 0.38, "valence_spin_splitting_meV": 0, "valence_spin_splitting_coefficient_α_eV_Å": 0.12, "conduction_spin_splitting_meV": 0, "conduction_spin_splitting_coefficient_α_eV_Å": "under 0.05"}, "measured": ["The measured band gap is about 2.83 eV, at room temperature, by optical transmission, on a single crystal, taken here to be of the form with space group Pna2_1 (Zheng et al., Scientific Reports, 2024).", "A measured gap includes the effects of vibrations and of spin–orbit coupling, which usually narrow it, and an optical one is lower again by the exciton's binding. Where the gap is indirect, a value that isn't said to be direct or indirect may be the lowest direct gap.", "Measured: band gap 2.83 eV (300 K, UV-vis-NIR transmission).", "Measured: band gap 2.85 eV."], "ground_state": {"method": "r²SCAN+rVV10", "program": "dft", "energy_above_hull_meV_per_atom": 0, "magnetic_order": "none"}, "notes_on_the_results": {"notes": ["Without the coupling, the valence edge at Γ has three levels within 54 meV. With it, the second pair of levels there lies 31 meV lower than the first, and the third 398 meV lower. That fits one threefold level which the crystal field has split, with a split-off energy of 381 meV, though the levels' orbitals weren't examined.", "Without the coupling, the conduction edge isn't a threefold level that lies clear of the other bands, so it gets no split-off energy.", "Spins at the valence edge: the band's two branches lie within 1 meV of each other. Near Γ they part by 2αk, with a linear coefficient α of 0.12 eV Å along [1 0 0] and next to nothing across it. The spins keep mostly to one axis, along [0 1 0]. Their component along it makes up 100% of their squared length, with each direction of k weighted by its splitting squared. Rashba's pattern makes up 50% of the spins' squared length, with the same weights.", "Spins at the conduction edge: the band's two branches lie within 1 meV of each other. Near Γ they have no splitting that is linear in k, or one with a coefficient under 0.05 eV Å. The fit gives about 0.018, which is too small to be resolved here."]}, "run_times": {"this_property": ["r²SCAN single point, 2 runs (16 atoms): 13 s (24 k-points) and 29 s (96 k-points) on 4 vCPUs (Intel Xeon 6975P-C).", "r²SCAN single point with band energies, 2 runs (16 atoms, 24 k-points): 15 s (bands at 4 k-points) and 52 s (bands at 54 k-points) on 4 vCPUs (Intel Xeon 6975P-C).", "r²SCAN+SOC single point with band energies (16 atoms, 24 k-points, with a search for the band edges over many further k-points): 97 s on 16 vCPUs (AMD EPYC).", "Together these used 33 vCPU-minutes."]}}